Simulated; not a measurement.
{"formula": "Zr2Pt", "space_group": "I4/mcm", "property": "plasma frequency and Fermi velocity", "method": {"name": "r²SCAN", "program": "The DFT code and BoltzTraP2 26.3.1", "known_error": "In our tests on 28 metals, its plasma frequencies missed the measured ones by 13% in the median and were mostly too high, most of all in the magnets Fe and FeSn, at 1.7 and 2.6 times the measured."}, "notes": ["BoltzTraP2 interpolated the bands from 2728 irreducible k-points. The sums over the Fermi surface are at 300 K, without spin–orbit coupling. The plasma frequency is Drude's, unscreened. All electrons are taken to have one mean free path λ, which isn't calculated. Correlations that make electrons heavier are left out."], "caution": "The crystal's structure or ground state is in some doubt; see the notes after the results.", "values": {"plasma_frequency_eV": 2.44, "rms_fermi_velocity_1e5_m_per_s": 2.2, "resistivity_times_mean_free_path_1e-16_ohm_m2": 20.3, "lowest_plasma_frequency_eV": 2.31, "highest_plasma_frequency_eV": 2.67, "resistivity_times_mean_free_path_along_best_axis_1e-16_ohm_m2": 18.8, "resistivity_times_mean_free_path_along_worst_axis_1e-16_ohm_m2": 21.2}, "structure": {"cell": {"a": 6.659, "c": 5.494}, "sites": [["Zr", "8h", 0.1601, 0.6601, 0], ["Pt", "4a", 0, 0, 0.25]], "relaxed_in": "r²SCAN", "starting_structure": "a calculated one from the Alexandria database"}, "ground_state": {"method": "r²SCAN", "program": "dft", "energy_above_hull_meV_per_atom": 0, "magnetic_order": "none"}, "notes_on_the_results": {"notes": ["The plasma frequency is 2.31 eV in the ab plane and 2.67 along c, with a root mean square of 2.44. On their own k-mesh, these sums have 0.96 states per eV and atom at the Fermi level.", "The resistivity times λ is 21.2 × 10⁻¹⁶ Ω m² in the ab plane and 18.8 along c, with a harmonic mean of 20.3.", "The remaining notes are on the crystal's structure and ground state.", "Learned potentials relaxed some other structures of this formula and put them higher, and DFT didn't calculate them, so one may still be lower."]}, "run_times": {"this_property": ["r²SCAN single point with band energies, 2 runs (6 atoms, 7×7×7 k-mesh): 11 s (bands at 75 k-points) and 16 s (bands at 163 k-points) on 4 vCPUs (AMD EPYC).", "r²SCAN single point with band energies, 8 runs (6 atoms, 7×7×7 k-mesh): from 7 s (bands at 405 k-points) to 49 s (bands at 1,364 k-points) on 16 vCPUs, summing to 2.2 min.", "BoltzTraP2, band interpolation and Boltzmann transport, 5 runs (6 atoms, 7 bands): from 6 s (75 irreducible k-points) to 65 s (2,728 irreducible k-points) on 4 vCPUs (AMD EPYC), summing to 96 s.", "Together these used 43 vCPU-minutes."]}}